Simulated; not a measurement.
{"formula": "Li4FeVTe2O12", "space_group": "P1", "property": "refractive index and optical absorption", "method": {"name": "r²SCAN+U by independent particles, moved to HSE06's gap, without excitons, local fields, phonons or spin–orbit coupling", "program": "dft", "known_error": "We have no test on magnets, and in our tests on 54 other crystals with direct gaps over 1.2 eV, it missed the refractive index measured below the gap by 3% on average."}, "notes": ["In a magnet one shift for all transitions is crude, and those within an ion's own shell, which colour many such crystals, are missing. If p, d or f levels of Te form a band edge, spin–orbit coupling mixes them, which can brighten a weak or forbidden transition, though not one that parity forbids.", "The onsets share the error of HSE06's gap. In our tests on 44 magnetic insulators of 3d metals, HSE06 missed the measured gap, mostly an edge of absorption, by 0.7 eV on average, and was usually too wide.", "The remaining notes are on the crystal's structure and ground state.", "In our tests on oxides, the gap in r²SCAN with a U missed measured ones by 0.5 eV on average, and was about as often too wide as too narrow.", "r²SCAN+U can choose the wrong magnetic order, or give one to a crystal that really has none."], "values": {"refractive_index_at_long_wavelengths": 2.2, "electronic_permittivity": 4.84, "refractive_index_at_589_nm": 2.33, "refractive_index_at_589_nm_by_polarisation": {"at 34° from b": 2.31, "at 25° from a": 2.33, "at 29° from c": 2.35}, "birefringence_at_long_wavelengths": 0.035, "birefringence_at_589_nm": 0.04, "abbe_number": 10, "onset_of_direct_absorption_at_1_per_μm_eV": 2.92, "onset_above_band_gap_eV": 0.19, "onset_of_direct_absorption_at_10_per_μm_eV": 3.38, "direct_absorption_at_589_nm_per_μm": 0, "efficiency_of_an_ideal_solar_cell_0.5_μm_thick_by_direct_absorption_percent": 5.5}, "structure": {"cell": {"a": 5.028, "b": 5.317, "c": 7.372, "alpha": 94.23, "beta": 90.1, "gamma": 90.23}, "sites": [["Li", "1a", 0, 0, 0], ["Li", "1a", 0.0001, 0.9767, 0.496], ["Li", "1a", 0.4942, 0.4701, 0.011], ["Li", "1a", 0.5028, 0.4959, 0.4818], ["Fe", "1a", 0.4993, 0.0553, 0.211], ["V", "1a", -0.0007, 0.5467, 0.7207], ["Te", "1a", 0.0076, 0.5669, 0.2177], ["Te", "1a", 0.4953, 0.0535, 0.7059], ["O", "1a", 0.13, 0.5908, 0.4607], ["O", "1a", 0.1726, 0.8918, 0.7619], ["O", "1a", 0.1889, 0.2723, 0.1329], ["O", "1a", 0.2982, 0.755, 0.1287], ["O", "1a", 0.3019, 0.3937, 0.7632], ["O", "1a", 0.3739, 0.0987, 0.4675], ["O", "1a", 0.6256, 0.0943, 0.9432], ["O", "1a", 0.6843, 0.3992, 0.2537], ["O", "1a", 0.6968, 0.768, 0.6277], ["O", "1a", 0.8062, 0.279, 0.6371], ["O", "1a", 0.8336, 0.8859, 0.2526], ["O", "1a", 0.8751, 0.5793, 0.9383]], "relaxed_in": "r²SCAN+U (U = 2.5 eV on Fe and 1 eV on V)", "starting_structure": "a calculated one from the Alexandria database"}, "ground_state": {"method": "r²SCAN+U", "program": "dft", "energy_above_hull_meV_per_atom": 47, "magnetic_order": "antiferromagnetic"}, "notes_on_the_results": {"notes": ["Every transition is moved up by 0.99 eV, which makes the least direct gap 2.76 eV, as in HSE06. The band gap in HSE06 is 2.73 eV, and without phonons nothing is absorbed between the two. The calculated cell, of 40 atoms, is nearly 4 copies of a smaller one, whose bands it folds together, so the least direct gap here may be an indirect gap of that smaller cell.", "The transition across r²SCAN+U's least direct gap is forbidden or nearly so: its Kane energy 2|p|²/m is under 0.01 eV. No transition at that point up to 3.0 eV higher has a mean Kane energy of 1 eV.", "The polarisations' onsets lie close together: their spread, from where one reaches 1 per μm to where all do, is 0.08 eV.", "Up to 10 eV, the mean ε₂, smoothed by 0.1 eV, has peaks of 4.9 at 4.1 eV and 4.3 at 6.2 eV.", "Sunlight (AM1.5G) offers 3.7 mA/cm² above the band gap of 2.73 eV, of which a film 500 nm thick on a mirror, with no reflection at its front, absorbs 2.5. With only the radiative loss of a perfect absorber with that gap, a film's efficiency would be 5.5%."]}, "run_times": {"this_property": ["HSE06 single point with band energies (40 atoms, 3×3×3 k-mesh, bands at 9 k-points, spin-polarised): 6.5 min on 16 vCPUs (Intel Xeon).", "r²SCAN+U single point with independent-particle optics (40 atoms, 96 k-points, 24-point k-mesh for the optics, 261 bands, k·p interpolation between the k-points, spin-polarised): 2.9 min on 16 vCPUs (Intel Xeon).", "r²SCAN+U single point with independent-particle optics (40 atoms, 96 k-points, 1 k-point for the optics, 72 empty bands, spin-polarised): 1.9 min on 16 vCPUs (AMD EPYC).", "Together these used 3.0 vCPU-hours."]}}